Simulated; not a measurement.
{"formula": "Ba2(O2)F6", "space_group": "P-1", "property": "band gap", "method": {"name": "HSE06, without phonons or spin–orbit coupling", "program": "dft", "known_error": "We have no test on such magnets, and in our tests on 44 magnetic insulators of 3d metals HSE06 missed the measured gap by 0.7 eV on average."}, "notes": ["Whether the gap is direct is judged in the zone of the magnetic cell, which is twice as large as the crystal's primitive cell and folds its bands.", "The remaining notes are on the crystal's structure and ground state.", "r²SCAN can choose the wrong magnetic order, or give one to a crystal that really has none."], "structure": {"cell": {"a": 4.629, "b": 5.066, "c": 8.08, "alpha": 72.51, "beta": 73.48, "gamma": 89.37}, "sites": [["Ba", "2i", 0.1741, 0.1384, 0.1512], ["O", "2i", 0.4969, 0.5117, 0.5693], ["F", "2i", 0.0119, 0.1971, 0.489], ["F", "2i", 0.2345, 0.6777, 0.0337], ["F", "2i", 0.3559, 0.1521, 0.7829]], "relaxed_in": "r²SCAN", "starting_structure": "a calculated one from the Alexandria database"}, "values": {"band_gap_eV": 2.31, "gap_type": "direct", "least_direct_gap_eV": 2.31, "sizes_of_the_largest_moments_within_atomic_spheres_μB": {"F": 0.48, "O": 0.3}}, "ground_state": {"method": "r²SCAN", "program": "dft", "energy_above_hull_meV_per_atom": 71, "band_gap_eV": 1.36, "magnetic_order": "antiferromagnetic"}, "notes_on_the_results": {"notes": ["The remaining notes are on the crystal's structure and ground state.", "The crystal's relaxation began in space group C2/m with 10 atoms in the primitive cell, and didn't keep that symmetry."]}, "run_times": {"this_property": ["HSE06 single point with band energies (20 atoms, 3×3×3 k-mesh, bands at 7 k-points, spin-polarised): 40 s on 16 vCPUs (AMD EPYC)."]}}